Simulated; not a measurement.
{"formula": "MoCoB", "space_group": "Pnma", "property": "Seebeck coefficient against doping and temperature", "of": {"carriers": "electrons"}, "method": {"name": "Boltzmann equation at a constant relaxation time, on HSE06's bands with spin–orbit coupling, as our own script fitted them to its levels and r²SCAN's", "program": "The DFT code and BoltzTraP2 26.3.1", "known_error": "In our tests on five undoped semimetals at 300 K, it had the wrong sign in two, and missed the measured coefficients by 8 to 79 μV/K, while it gave another, Fe₂VAl, a false gap of about 1 eV. In later tests with the DFT code on ScAs and WSi₂, whose bands overlap by over 1 eV, it had the right signs, and missed their small coefficients by up to 7 μV/K. Our only test on a doped crystal whose bands overlap by over 0.1 eV in r²SCAN was Cu₃SbSe₄, which is really a semiconductor, and there it missed measured coefficients by up to 370 μV/K."}, "notes": ["Each mass is that of one parabolic band with as many electrons and the same conductivity or Seebeck coefficient. Those are of the electrons alone, and count the undoped crystal's own among them.", "The values without an axis are for grains of all orientations side by side.", "While one sign of carrier conducts, the coefficient depends on how the relaxation time changes with energy, and not on its length. The second set of values has scattering in proportion to the density of states, which in doped crystals missed measurements by more, nearly always falling short, and sometimes had the wrong sign. Among undoped semimetals it had the measured sign in CoSi, NbP, NbAs, TaAs and ScAs, but on r²SCAN's bands not in Fe₂VAl.", "Doping only moves the Fermi level in the static crystal's bands, which is crude at 10²¹ per cm³. Phonon drag and polarons are left out, and whether the crystal can be so doped or so heated isn't calculated.", "The remaining notes are on the crystal's structure and ground state.", "r²SCAN puts the magnetic metals Cr, Fe and Co too low in energy beside many of their compounds, so one that has been made can seem unstable, most of all where that element is among its competing phases."], "caution": "Some of these results are doubtful; see the notes after them.", "values": {"net_doping_per_cm3": [1e+18, 1e+19, 1e+20, 1e+21], "seebeck_coefficient_microvolt_per_K": {"300 K": [1, 1, 0, -9], "600 K": [5, 5, 4, -7], "900 K": [8, 8, 7, -4]}, "seebeck_coefficient_with_scattering_by_density_of_states_microvolt_per_K": {"300 K": [-5, -5, -2, 6], "600 K": [-11, -11, -10, -6], "900 K": [-15, -15, -14, -10]}, "seebeck_coefficient_by_axis_microvolt_per_K": {"a": {"300 K": [-13, -13, -15, -29], "600 K": [-16, -16, -18, -35], "900 K": [-15, -15, -17, -32]}, "b": {"300 K": [2, 2, 1, -6], "600 K": [5, 5, 4, -6], "900 K": [7, 7, 6, -5]}, "c": {"300 K": [10, 10, 10, 8], "600 K": [24, 24, 23, 20], "900 K": [33, 33, 33, 28]}}, "conductivity_over_relaxation_time_1e18_per_ohm_m_s": {"300 K": [100, 100, 100, 110], "600 K": [110, 110, 110, 110], "900 K": [120, 120, 120, 120]}, "conductivity_over_relaxation_time_by_axis_1e18_per_ohm_m_s": {"a": {"300 K": [77, 77, 78, 94], "600 K": [89, 89, 90, 100], "900 K": [100, 100, 100, 110]}, "b": {"300 K": [130, 130, 130, 140], "600 K": [140, 140, 140, 140], "900 K": [150, 150, 150, 150]}, "c": {"300 K": [100, 100, 99, 93], "600 K": [100, 100, 100, 94], "900 K": [100, 100, 100, 97]}}, "undoped_seebeck_coefficient_microvolt_per_K": {"300 K": 1, "600 K": 5, "900 K": 8}, "undoped_seebeck_coefficient_with_scattering_by_density_of_states_microvolt_per_K": {"300 K": -5, "600 K": -11, "900 K": -15}, "undoped_seebeck_coefficient_by_axis_microvolt_per_K": {"a": {"300 K": -12, "600 K": -16, "900 K": -15}, "b": {"300 K": 2, "600 K": 5, "900 K": 7}, "c": {"300 K": 10, "600 K": 24, "900 K": 33}}, "undoped_conductivity_over_relaxation_time_1e18_per_ohm_m_s": {"300 K": 100, "600 K": 110, "900 K": 120}, "undoped_conductivity_over_relaxation_time_by_axis_1e18_per_ohm_m_s": {"a": {"300 K": 77, "600 K": 89, "900 K": 100}, "b": {"300 K": 130, "600 K": 140, "900 K": 150}, "c": {"300 K": 100, "600 K": 100, "900 K": 100}}, "undoped_carriers_of_each_sign_per_cm3": {"300 K": 1.3e+21, "600 K": 1.5e+21, "900 K": 1.8e+21}, "fermi_level_above_the_conduction_band_bottom_eV": {"300 K": [0.36, 0.36, 0.37, 0.43], "600 K": [0.37, 0.37, 0.37, 0.43], "900 K": [0.38, 0.38, 0.38, 0.43]}, "conductivity_mass_in_electron_masses": {"300 K": [0.82, 0.83, 0.84, 0.95], "600 K": [0.88, 0.88, 0.89, 0.98], "900 K": [0.96, 0.96, 0.97, 1.0]}, "seebeck_mass_in_electron_masses": {"300 K": [1.1, 1.1, 1.2, 1.7], "600 K": [1.3, 1.3, 1.3, 1.5], "900 K": [1.4, 1.4, 1.4, 1.6]}, "highest_power_factor_over_relaxation_time_1e10_W_per_m_K2_s": {"300 K": 0.8, "600 K": 0.63, "900 K": 0.19}, "doping_at_that_power_factor_per_cm3": {"300 K": 1e+21, "600 K": 1e+21, "900 K": 1e+21}, "seebeck_coefficient_at_that_power_factor_microvolt_per_K": {"300 K": -9, "600 K": -7, "900 K": -4}, "overlap_of_these_bands_eV": 1.05}, "structure": {"cell": {"a": 5.708, "b": 3.223, "c": 6.565}, "sites": [["Mo", "4c", 0.027, 0.25, 0.174], ["Co", "4c", 0.143, 0.25, 0.5577], ["B", "4c", 0.2732, 0.25, 0.8755]], "relaxed_in": "r²SCAN", "starting_structure": "a measured one from the Crystallography Open Database"}, "ground_state": {"method": "r²SCAN", "program": "dft", "energy_above_hull_meV_per_atom": 5, "magnetic_order": "none"}, "notes_on_the_results": {"notes": ["The bands are r²SCAN's, corrected by a fit to HSE06's own levels at 54 k-points. Near the edges the fit misses a point that is left out of it by about 20 meV, on average.", "The bands have an overlap of 1.05 eV, against an overlap of 0.63 eV in r²SCAN with spin–orbit coupling. A narrow gap or an overlap can change much with the method, and these results with it. HSE06 was made self-consistent on a thin k-mesh, which can widen a narrow gap by about 0.05 eV.", "Within 0.3 eV of their bottom, the conduction bands have minima at a point near k = (0.36, 0, 0.45) (4 valleys). Here k is in the reciprocal axes of the conventional cell. Valleys with a barrier of under 15 meV between them count as one.", "BoltzTraP2 interpolated the bands from 838 k-points that symmetry leaves distinct, and misses further points in and around the overlap by about 8 meV.", "If the real crystal has a gap, even HSE06 may leave it too narrow or closed, since the structure was relaxed without one, which can move the bonds that set it.", "The undoped crystal's own electrons and holes change the coefficient by 10 μV/K or more up to 10²¹ per cm³ at 300 K, up to 10²¹ at 600 K and up to 10²¹ at 900 K, and the second set's often at heavier doping and lower temperature too. Those values, of which some even have their sign reversed, hang on the overlap, and on giving electrons and holes the same relaxation time.", "The undoped values hang on the overlap, and the coefficient above all on the assumption that electrons and holes have the same relaxation time. At 300, 600 and 900 K the two sets disagree even in its sign, so the bands alone don't settle it.", "The highest power factor is sought among the dopings of 10¹⁷ to 10²¹ per cm³ that give the coefficient the carriers' own sign, and leave the Fermi level within 0.5 eV of the overlap. At 300, 600 and 900 K it is still rising at one of those limits. At 300, 600 and 900 K its coefficient is under 100 μV/K in size, so the carriers' own conduction of heat would leave a poor thermoelectric."]}, "run_times": {"this_property": ["r²SCAN+SOC single point with band energies, 15 runs (12 atoms, 450 k-points): from 17 s (bands at 8 k-points) to 36 s (bands at 91 k-points) on 16 vCPUs (AMD EPYC), summing to 7.3 min.", "Gaussian-process model of a hybrid's correction to the bands, 4 runs: 2 to 3 s each on 4 vCPUs (Intel Xeon), summing to 9 s.", "HSE06+SOC single point with band energies, 4 runs (12 atoms, 45 k-points, light settings): from 6.1 min (bands at 9 k-points) to 9.2 min (bands at 12 k-points) on 16 vCPUs (AMD EPYC), summing to 29 min.", "BoltzTraP2, band interpolation and Boltzmann transport (12 atoms, 17 bands, 838 irreducible k-points): 37 s on 4 vCPUs (Intel Xeon).", "BoltzTraP2, band interpolation and search for valleys (12 atoms, 17 bands, 838 irreducible k-points): 26 s on 4 vCPUs (Intel Xeon).", "Together these used 9.7 vCPU-hours."]}}